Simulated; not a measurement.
{"formula": "Li2AlVO4", "space_group": "P-1", "property": "refractive index and optical absorption", "method": {"name": "r²SCAN+U by independent particles, moved to HSE06's gap, without excitons, local fields, phonons or spin–orbit coupling", "program": "dft", "known_error": "We have no test on magnets, and in our tests on 54 other crystals with direct gaps over 1.2 eV, it missed the refractive index measured below the gap by 3% on average."}, "notes": ["The onsets share the error of HSE06's gap. In our tests on seven magnetic oxides of Ti or V, HSE06's gap was 0.9 to 2.2 eV wider than the measured one.", "The remaining notes are on the crystal's structure and ground state.", "In our tests on oxides, the gap in r²SCAN with a U missed measured ones by 0.5 eV on average, and was about as often too wide as too narrow.", "r²SCAN+U can choose the wrong magnetic order, or give one to a crystal that really has none."], "caution": "Some of these results are doubtful; see the notes after them.", "values": {"refractive_index_at_long_wavelengths": 1.89, "electronic_permittivity": 3.56, "refractive_index_at_589_nm": 1.94, "refractive_index_at_589_nm_by_polarisation": {"nearly perpendicular to the bc plane": 1.8, "at 28° from b": 1.92, "at 16° from c": 2.1}, "birefringence_at_long_wavelengths": 0.214, "birefringence_at_589_nm": 0.301, "abbe_number": 14, "onset_of_direct_absorption_at_1_per_μm_eV": 3.01, "onset_above_band_gap_eV": 0.06, "onset_of_direct_absorption_at_10_per_μm_eV": 3.01, "direct_absorption_at_589_nm_per_μm": 0, "efficiency_of_an_ideal_solar_cell_0.5_μm_thick_by_direct_absorption_percent": 4.1}, "structure": {"cell": {"a": 5.025, "b": 5.803, "c": 7.549, "alpha": 79.53, "beta": 71.53, "gamma": 89.58}, "sites": [["Li", "2i", 0.4964, 0.2367, 0.007], ["Li", "2i", 0.4988, 0.5984, 0.6663], ["Li", "2i", 0.5012, 0.0805, 0.6679], ["Al", "1a", 0, 0, 0], ["Al", "2i", 0.0035, 0.8405, 0.6672], ["V", "1c", 0, 0.5, 0], ["V", "2i", 0.0012, 0.6633, 0.3354], ["O", "2i", 0.215, 0.1155, 0.5028], ["O", "2i", 0.2178, 0.9633, 0.1689], ["O", "2i", 0.2207, 0.8051, 0.8358], ["O", "2i", 0.2216, 0.2794, 0.8447], ["O", "2i", 0.222, 0.4392, 0.1803], ["O", "2i", 0.2295, 0.636, 0.5116]], "relaxed_in": "r²SCAN+U (U = 1 eV on V)", "starting_structure": "a calculated one from the Materials Project"}, "ground_state": {"method": "r²SCAN+U", "program": "dft", "energy_above_hull_meV_per_atom": 19, "magnetic_order": "antiferromagnetic"}, "notes_on_the_results": {"notes": ["Every transition is moved up by 1.52 eV, which makes the least direct gap 3.01 eV, as in HSE06. The band gap in HSE06 is 2.94 eV, and without phonons nothing is absorbed between the two.", "The transition across r²SCAN+U's least direct gap is weak: its Kane energy 2|p|²/m is 0.07 eV, as a mean over polarisations. No transition at that point up to 3.0 eV higher has a mean Kane energy of 1 eV. But absorption is strong just above that gap, so the transition across the least direct gap doesn't describe the edge.", "Some polarisation reaches 1 per μm at 3.01 eV, and each has done so by 4.92 eV. But they don't all reach it at once until 5.22 eV.", "Up to 10 eV, the mean ε₂, smoothed by 0.1 eV, has peaks of 1.3 at 3.1 eV, 0.20 at 4.7 eV, 1.0 at 5.7 eV and 4.9 at 9.2 eV.", "Sunlight (AM1.5G) offers 2.2 mA/cm² above the band gap of 2.94 eV, of which a film 500 nm thick on a mirror, with no reflection at its front, absorbs 1.7 by direct transitions. With only the radiative loss of a perfect absorber with that gap, a film's efficiency would be 4.1%. That is as uncertain as the absorption near the edge.", "The shift exceeds the gap that it corrects, so the strength of the absorption near the edge is uncertain. Where that absorption is strong, the index is uncertain too, even at long wavelengths. In a magnet one shift for all transitions is crude, and those within an ion's own shell, which colour many such crystals, are missing."]}, "run_times": {"this_property": ["HSE06 single point with band energies (48 atoms, 18 k-points, bands at 8 k-points, spin-polarised): 2.6 min on 16 vCPUs (Intel Xeon).", "r²SCAN+U single point with independent-particle optics (48 atoms, 120 k-points, 275 bands, k·p interpolation between the k-points, spin-polarised): 8.2 min on 16 vCPUs (Intel Xeon).", "r²SCAN+U single point with independent-particle optics (48 atoms, 120 k-points, 1 k-point for the optics, 87 empty bands, spin-polarised): 3.5 min on 16 vCPUs (Intel Xeon).", "Together these used 3.8 vCPU-hours."]}}